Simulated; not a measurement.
{"formula": "ScNbMo4", "space_group": "F-43m", "property": "orbital make-up of the electronic states", "method": {"name": "r²SCAN, with Löwdin's projections of the states", "program": "our DFT code", "known_error": "In our tests on 61 crystals, our DFT code and VASP agreed within 0.05 eV on a centre and 1 point on a share nine times in ten, but another choice of orbitals often changes a share by 10 to 60% of itself, and typically moves a centre by 0.1 eV, or by 0.3 for an early metal's d and 0.7 for a metal's p."}, "notes": ["Our DFT code projects the states on free atoms' orbitals, made orthogonal by Löwdin's method, and our own script averages over energy, so counts and shares are approximate.", "A shell's centre is the mean energy of the middle 80% of its filled states, over all its element's atoms, and its marks are the means around their 10% and 90% points. Its count includes its share of the bonds, so a formally empty shell has one too.", "Energies are from the Fermi level, and states are counted down to −17 eV. A shell may have gaps between its marks, so its centre is a mean and needn't be a level. Weight in a distant band can pull a mark far out, and the centre too.", "Densities of states are of both spins, and are converged to about 5%, except beside narrow peaks and in dips. Those at the Fermi level are averaged over about 0.1 eV, so beside a steep edge they take in its tail.", "The rest of the states lies in shells that aren't named, such as most elements' outer s, or in no orbital, as between the atoms. Most metals' empty p shells aren't projected on, so their neighbours' counts and shares take in part of that weight.", "The d shell of Sc is wide enough to take in part of the neighbours' states, so its weight in the filled states and at the Fermi level can be too high."], "structure": {"cell": {"a": 7.491}, "sites": [["Sc", "4a", 0, 0, 0], ["Nb", "4c", 0.25, 0.25, 0.25], ["Mo", "16e", 0.6249, 0.6249, 0.6249]], "relaxed_in": "r²SCAN", "starting_structure": "a calculated one from the Alexandria database"}, "values": {"filled_shells": {"Sc 3d": {"electrons_per_atom": 1.7, "centre_eV": -1.6, "lower_mark_eV": -3.6, "upper_mark_eV": -0.5}, "Nb 4d": {"electrons_per_atom": 4.1, "centre_eV": -1.64, "lower_mark_eV": -3.6, "upper_mark_eV": -0.5}, "Mo 4d": {"electrons_per_atom": 5.3, "centre_eV": -2.36, "lower_mark_eV": -4.1, "upper_mark_eV": -0.8}}, "states_at_the_fermi_level_per_eV_per_atom": 0.45, "mean_states_per_eV_per_atom_in_ranges_from_the_fermi_level": {"−1.5 to 0 eV": 1.16, "−0.3 to 0 eV": 0.53, "0 to 0.3 eV": 0.44, "0 to 1.5 eV": 0.87}, "shares_at_the_fermi_level_percent": {"Mo 4d": 59, "Nb 4d": 18, "Sc 3d": 10, "the rest": 13}, "states_at_the_fermi_level_per_eV_per_atom_of_its_element": {"Sc 3d": 0.27, "Nb 4d": 0.47, "Mo 4d": 0.4}}, "ground_state": {"method": "r²SCAN", "program": "our DFT code", "energy_above_hull_meV_per_atom": 54, "magnetic_order": "none"}, "notes_on_the_results": {"notes": ["Within 1.5 eV of the Fermi level the density of states, per eV and atom and averaged over about 0.1 eV, is highest (1.73) at −0.85 eV. It stays above half of that from −2.73 to −0.53 eV, which reaches beyond those 1.5 eV. Within 1.5 eV of the Fermi level it is lowest (0.43) at +0.10 eV."]}, "run_times": {"this_property": ["Our DFT code, r²SCAN single point with density of states (6 atoms, 8×8×8 k-mesh, 15×15×15 k-mesh for the density of states): 23 s on 4 vCPUs (AMD EPYC)."]}}